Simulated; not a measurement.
{"formula": "Y6AuSe2S3", "space_group": "C2/m", "property": "plasma frequency and Fermi velocity", "method": {"name": "r²SCAN", "program": "The DFT code and BoltzTraP2 26.3.1", "known_error": "In our tests on 28 metals, its plasma frequencies missed the measured ones by 13% in the median and were mostly too high, most of all in the magnets Fe and FeSn, at 1.7 and 2.6 times the measured."}, "notes": ["BoltzTraP2 interpolated the bands from 595 irreducible k-points. The sums over the Fermi surface are at 300 K, without spin–orbit coupling. The plasma frequency is Drude's, unscreened. All electrons are taken to have one mean free path λ, which isn't calculated. Correlations that make electrons heavier are left out."], "values": {"plasma_frequency_eV": 2.37, "rms_fermi_velocity_1e5_m_per_s": 3.6, "resistivity_times_mean_free_path_1e-16_ohm_m2": 34.2, "lowest_plasma_frequency_eV": 2.05, "highest_plasma_frequency_eV": 2.59, "resistivity_times_mean_free_path_along_best_axis_1e-16_ohm_m2": 28.1, "resistivity_times_mean_free_path_along_worst_axis_1e-16_ohm_m2": 44.6}, "structure": {"cell": {"a": 6.964, "b": 12.066, "c": 6.939, "beta": 109.5}, "sites": [["Y", "4i", 0.2421, 0, 0.7382], ["Y", "8j", 0.2497, 0.335, 0.7418], ["Au", "2a", 0, 0, 0], ["Se", "4g", 0, 0.3347, 0], ["S", "2d", 0, 0.5, 0.5], ["S", "4h", 0, 0.1712, 0.5]], "relaxed_in": "r²SCAN", "starting_structure": "a calculated one from the Alexandria database"}, "ground_state": {"method": "r²SCAN", "program": "dft", "energy_above_hull_meV_per_atom": 8, "magnetic_order": "none"}, "notes_on_the_results": {"notes": ["The plasma frequency is 2.59 eV at 17° from the normal to the ab plane, 2.44 at 17° from a and 2.05 along b, with a root mean square of 2.37. On their own k-mesh, these sums have 0.38 states per eV and atom at the Fermi level.", "The resistivity times λ is 28.1 × 10⁻¹⁶ Ω m² at 16° from the normal to the ab plane, 33.9 at 16° from a and 44.6 along b, with a harmonic mean of 34.2."]}, "run_times": {"this_property": ["r²SCAN single point with band energies, 5 runs (12 atoms, 192 k-points): from 14 s (bands at 94 k-points) to 31 s (bands at 320 k-points) on 16 vCPUs (AMD EPYC), summing to 1.7 min.", "BoltzTraP2, band interpolation and Boltzmann transport, 3 runs (12 atoms, 6 bands): from 3 s (94 irreducible k-points) to 4 s (595 irreducible k-points) on 4 vCPUs (AMD EPYC), summing to 10 s.", "Together these used 28 vCPU-minutes."]}}